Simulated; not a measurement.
{"formula": "FrRbS2", "space_group": "Imm2", "property": "refractive index and optical absorption", "method": {"name": "r²SCAN+rVV10 by independent particles, moved to HSE06's gap, without excitons, local fields, phonons or spin–orbit coupling", "program": "dft", "known_error": "In our tests on 54 crystals with direct gaps over 1.2 eV, it missed the refractive index measured below the gap by 3% on average, while Abbe numbers were about a quarter too high, and absorption near the edge was often only half the measured."}, "notes": ["Local fields, which are strong in a molecule or a molecular ion, would lower the index most along its bonds, and can halve the birefringence.", "The onsets share the error of HSE06's gap. In our tests on 150 semiconductors to which it gave 1 to 4 eV, HSE06 missed the measured gap by 0.3 eV on average, and was up to about 1 eV too narrow in ionic ones.", "Coordinates of k are in the reciprocal axes of the conventional cell.", "The remaining notes are on the crystal's structure and ground state.", "Nearly all the compounds of Fr from which the hull is built are copies of like elements' compounds, so a missing competing phase is likelier than usual.", "The gap in r²SCAN+rVV10 is typically 20 to 30% too narrow, by our tests."], "caution": "Some of these results are doubtful; see the notes after them.", "values": {"refractive_index_at_long_wavelengths": 1.8, "electronic_permittivity": 3.23, "refractive_index_at_589_nm": 1.85, "refractive_index_at_589_nm_by_polarisation": {"along a": 1.78, "along b": 1.99, "along c": 1.78}, "birefringence_at_long_wavelengths": 0.192, "birefringence_at_589_nm": 0.211, "abbe_number": null, "onset_of_direct_absorption_at_1_per_μm_eV": 2.91, "onset_above_band_gap_eV": 0.37, "onset_of_direct_absorption_at_10_per_μm_eV": 4.39, "direct_absorption_at_589_nm_per_μm": 0, "efficiency_of_an_ideal_solar_cell_0.5_μm_thick_by_direct_absorption_percent": 4.6}, "structure": {"cell": {"a": 5.001, "b": 7.412, "c": 8.737}, "sites": [["Fr", "2a", 0, 0, 0], ["Rb", "2a", 0, 0, 0.4766], ["S", "4d", 0, 0.3571, 0.7515]], "relaxed_in": "r²SCAN+rVV10", "starting_structure": "a guess, made by putting other elements into another crystal's structure, with its cell estimated from like compounds, by learned potentials and a fit to DFT's volumes"}, "ground_state": {"method": "r²SCAN+rVV10", "program": "dft", "energy_above_hull_meV_per_atom": 30, "magnetic_order": "none"}, "notes_on_the_results": {"notes": ["Every transition is moved up by 0.77 eV, which makes the least direct gap 2.81 eV, as in HSE06. The band gap in HSE06 is 2.54 eV, and without phonons nothing is absorbed between the two.", "The transition across r²SCAN+rVV10's least direct gap, at a point near k = (0, 0.33, 0), is weak: its Kane energy 2|p|²/m is 0.09 eV, as a mean over polarisations (0.00 along a, 0.00 along b and 0.26 along c). No transition at that point up to 3.0 eV higher has a mean Kane energy of 1 eV.", "Some polarisation reaches 1 per μm at 2.85 eV, and at 3.20 eV all of them do, a spread of 0.36 eV. By axis, it is first reached at 2.88 eV along a, 3.20 eV along b and 2.85 eV along c.", "Up to 10 eV, the mean ε₂, smoothed by 0.1 eV, has peaks of 1.2 at 4.6 eV, 2.3 at 5.8 eV and 5.8 at 7.2 eV.", "The mean index rises by 0.0517 from 656 to 486 nm, for an Abbe number of 16.5, which doesn't count, since with phonons the crystal would absorb some of that light across its indirect gap.", "Sunlight (AM1.5G) offers 5.7 mA/cm² above the band gap of 2.54 eV, of which a film 500 nm thick on a mirror, with no reflection at its front, absorbs 2.3 by direct transitions. With only the radiative loss of a perfect absorber with that gap, a film's efficiency would be 4.6%.", "Spin–orbit coupling, which is left out, narrows the least direct gap by 0.06 eV, and may move the onsets by as much."]}, "run_times": {"this_property": ["HSE06 single point with band energies (4 atoms, 75 k-points, bands at 4 k-points): 11 s on 16 vCPUs (Intel Xeon).", "r²SCAN+rVV10 single point with independent-particle optics, 2 runs (4 atoms, 96 k-points): 26 s (1 k-point for the optics, 10 empty bands) and 1.9 min (28 empty bands, k·p interpolation between the k-points) on 4 vCPUs (Intel Xeon).", "Together these used 12 vCPU-minutes."]}}